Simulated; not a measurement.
{"formula": "Hf3Te2", "space_group": "I4/mmm", "property": "band gap", "method": {"name": "HSE06, without phonons or spin–orbit coupling, but for the values that name the coupling", "program": "dft", "known_error": "In our tests HSE06 closed several narrow gaps, of up to 0.3 eV, and an optical one of 0.75 eV. A zero can also be false where the real crystal has a lower symmetry."}, "notes": ["The calculation keeps the crystal's symmetry, so it could miss a gap that needs orbitals or charges to order, or atoms to pair."], "structure": {"cell": {"a": 3.683, "c": 18.253}, "sites": [["Hf", "2a", 0, 0, 0], ["Hf", "4e", 0, 0, 0.4064], ["Te", "4e", 0, 0, 0.1657]], "relaxed_in": "r²SCAN+rVV10", "starting_structure": "a calculated one from the Materials Project"}, "values": {"band_gap_eV": 0.0, "band_gap_with_spin_orbit_eV": 0.0}, "ground_state": {"method": "r²SCAN+rVV10", "program": "dft", "energy_above_hull_meV_per_atom": 0, "band_gap_eV": 0.0, "band_gap_with_spin_orbit_eV": 0.0, "magnetic_order": "none"}, "notes_on_the_results": {"notes": ["When HSE06 is made self-consistent with spin–orbit coupling, there is still no gap."]}, "run_times": {"this_property": ["HSE06 single point with band energies (5 atoms, 144 k-points, bands at 5 k-points): 25 min on 16 vCPUs (AMD EPYC).", "r²SCAN+SOC single point with band energies (5 atoms, 243 k-points, with a search for the band edges): 54 s on 16 vCPUs (AMD EPYC).", "HSE06+SOC single point with band energies (5 atoms, 144 k-points, bands at 1 k-point): 3.1 h on 16 vCPUs (Intel Xeon).", "r²SCAN single point, 2 runs (5 atoms): 2 s (72 k-points) and 8 s (800 k-points) on 4 vCPUs (AMD EPYC).", "r²SCAN single point with band energies (5 atoms, 512 k-points, bands at 184 k-points): 17 s on 4 vCPUs (AMD EPYC).", "Together these used 56 vCPU-hours."]}}